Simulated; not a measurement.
{"formula": "Mg3Ir3Si8", "space_group": "F-43m", "property": "relaxed structure and formation energy", "method": {"name": "r²SCAN", "program": "dft", "known_error": "On alloys and other crystals with few anions or none in our tests, it missed measured formation enthalpies by 0.05 eV per atom and volumes by 1.5% on average. Its competing phases and elements may have used one too. Put on one zero, their energies agreed within 0.13 meV per atom in nine of ten, but about one magnetic run in fifty ended in another state."}, "notes": ["A learned potential took the relaxation's first steps, and DFT finished it. No distortion of lower symmetry was looked for, except any that an order of spins or orbitals brings, so the crystal may be unstable against one.", "The values with spin–orbit coupling rest on a further run, with no atom moved. All the others leave it out.", "The hull is built from a list of measured and predicted phases of these elements, in the same method. Most of those were relaxed by a learned potential and then loosely by DFT, which in a few left the potential's cell as it was.", "In our tests the cohesive energies of 22 transition metals missed by 0.4 eV per atom on average, and a compound carries its elements' errors in proportion.", "The states at the Fermi level are averaged over about 0.1 eV.", "A label such as Mg1 counts that element's sites, in the structure's order.", "The formation energy is relative to hcp Mg, fcc Ir and diamond Si.", "Our list of phases has no other structure of this formula, so none was compared."], "structure": {"cell": {"a": 12.202}, "sites": [["Mg", "4a", 0, 0, 0], ["Mg", "4c", 0.25, 0.25, 0.25], ["Mg", "16e", 0.6495, 0.6495, 0.6495], ["Ir", "24f", 0.2552, 0, 0], ["Si", "16e", 0.4265, 0.4265, 0.4265], ["Si", "48h", 0.18, 0.18, 0.0302]], "relaxed_in": "r²SCAN", "before_relaxation": {"source": "a calculated one from the Materials Project", "space_group": "F-43m", "cell": {"a": 12.207}, "sites": [["Mg", "4a", 0, 0, 0], ["Mg", "4c", 0.25, 0.25, 0.25], ["Mg", "16e", 0.6492, 0.6492, 0.6492], ["Ir", "24f", 0.2551, 0, 0], ["Si", "16e", 0.4266, 0.4266, 0.4266], ["Si", "48h", 0.1801, 0.1801, 0.0305]]}}, "values": {"formation_energy_eV_per_atom": -0.484, "energy_above_hull_meV_per_atom": 3, "cohesive_energy_eV_per_atom": 5.04, "band_gap_eV": 0.0, "states_at_fermi_level_per_eV_per_atom": 0.41, "unenhanced_sommerfeld_coefficient_mJ_per_K2_per_mol_of_atoms": 0.96, "density_g_per_cm3": 6.39, "volume_Å3_per_atom": 16.22, "magnetic_order": "none", "formation_energy_with_spin_orbit_eV_per_atom": -0.479, "band_gap_with_spin_orbit_eV": 0.0, "states_at_fermi_level_with_spin_orbit_per_eV_per_atom": 0.4, "dimensions_of_bonding": 3, "is_polar": false, "nearest_neighbours_Å": {"Ir–Si": 2.41, "Mg–Ir": 2.83, "Mg–Si": 2.94}, "neighbours": {"Mg1": "6 Ir at 3.11 Å and 12 Si at 3.13 Å", "Mg2": "12 Si at 2.94 Å", "Mg3": "3 Ir at 2.83 Å, 9 Si (3 at 3.02 and 6 at 3.05 Å) and 3 Mg at 3.47 Å", "Ir": "6 Si (4 at 2.41 and 2 at 2.45 Å) and 3 Mg (2 at 2.83 and 1 at 3.11 Å)", "Si1": "3 Ir at 2.45 Å, 3 Si at 2.54 Å and 3 Mg at 3.02 Å", "Si2": "2 Ir at 2.41 Å, 3 Si (1 at 2.42 and 2 at 2.58 Å) and 4 Mg (1 at 2.94, 2 at 3.05 and 1 at 3.13 Å)"}, "lowest_mixture_of_other_formulas": [{"formula": "MgIrSi", "space_group": "Pnma", "share_of_atoms": 0.643, "formation_energy_eV_per_atom": -0.757, "structure_is_from": "OQMD"}, {"formula": "Si", "share_of_atoms": 0.357}], "energy_above_that_mixture_meV_per_atom": 3}, "notes_on_the_results": {"notes": ["The relaxed crystal is itself among the listed phases, one from the Materials Project, and the Materials Project or the COD lists a sample in its space group.", "No moments survive from a start with parallel spins.", "Its Fermi level lies about 0.4 eV below a gap of about 0.5 eV, with 2 holes between them for every 28 atoms."]}, "run_times": {"relaxation_and_ground_state": ["The learned potential PET-MAD, first guess at the structure, which DFT may not use (28 atoms): 13 s on 4 vCPUs (Intel Xeon).", "r²SCAN single point, 3 runs (28 atoms): from 14 s (4×4×4 k-mesh, light settings) to 29 s (3×3×3 k-mesh, spin-polarised) on 4 vCPUs (AMD EPYC), summing to 68 s.", "r²SCAN single point (28 atoms, 6×6×6 k-mesh): 12 s on 16 vCPUs (AMD EPYC).", "r²SCAN relaxation (28 atoms, 5×5×5 k-mesh, 5 steps): 17 s on 16 vCPUs (AMD EPYC).", "r²SCAN single point with band energies (28 atoms, 5×5×5 k-mesh, bands at 29 k-points): 14 s on 16 vCPUs (AMD EPYC).", "r²SCAN single point with density of states (28 atoms, 4×4×4 k-mesh, 8×8×8 k-mesh for the density of states): 13 s on 16 vCPUs (AMD EPYC).", "r²SCAN+SOC single point with density of states (28 atoms, 4×4×4 k-mesh, 8×8×8 k-mesh for the density of states): 36 s on 16 vCPUs (AMD EPYC).", "Together these used 30 vCPU-minutes."]}}